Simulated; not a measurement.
{"material": "amorphous C₇₃Si₁₆N₁₁ at 3.245 g/cm³", "family": "covalent amorphous films", "design": {"base": "C", "second": "N", "second_percent": 11, "third": "Si", "third_percent": 16, "fourth": null, "fourth_percent": 0, "packing": 103}, "nominal_atomic_percent": {"C": 73.0, "N": 11.0, "Si": 16.0}, "method": "One cell of this glass, which learned potentials quenched from the melt and DFT then relaxed. One cell's values scatter about the glass's. Springs hindered gas molecules from forming while it was hot, and where there is Si they also hinder any O from bonding to C or H. The density is an input. So fast a quench leaves far more dangling bonds than a real film has, and the composition may really crystallise or unmix. VASP then calculated the cells in r²SCAN+rVV10 at one k-point, without spin. A cell counts as relaxed if no force is over 0.15 eV/Å. A learned potential proposes how the ions follow a strain or a field, and directions in which it slides are pinned. That can leave one cell's modulus a fifth too high. The moduli are Voigt's averages, an upper bound. Neighbours are counted within 0.4 Å of the sum of their covalent radii but not across four-membered rings, and their means are over the atoms other than hydrogen. The mean bond length averages each kind of bond's median, and leaves out bonds to hydrogen. The formation energy is from the elements' crystals and molecules, whose runs had their own cutoff and k-meshes, with no correction. The electrons' responses are plain r²SCAN's. The spectrum is of independent electrons on a finer mesh, with the empty bands raised by HSE06's shift. The index is at 633 nm, from ε∞ in a finite field, with that spectrum's dispersion. A defect's absorption can pull a cell's index below √ε∞.", "check_against_measurements": {"summary": "Against measurements on deposited films, at their measured densities, this method's mean error, and its root-mean-square error in a change, were: Young's modulus 15% high and 31% (9 cases, and 4 with no value); index 31% high and 76% (10 cases, and 7 with no value); dielectric constant κ 4% low and 23% (13 cases, and 1 with no value). Over amorphous materials of all sorts, they were 1% high and 2% for 50 bond lengths, and 1% high and 13% for 53 coordination numbers. The index did no better than predicting no change. No formation energy or thermal conductivity was compared.", "properties": {"Young's modulus": {"bar": "missed, with an error in a change of 31%, against a bar of 22% and 143% for predicting no change", "least_change_taken_as_resolved": "37%"}, "dielectric constant κ": {"bar": "missed, with an error in a change of 23%, against a bar of 15% and 40% for predicting no change", "least_change_taken_as_resolved": "27%"}, "mean bond length": {"bar": "missed, with an error in a change of 2.7% among films, against a bar of 2% and 22% for predicting no change", "least_change_taken_as_resolved": "4%"}, "mean coordination number": {"bar": "missed, with an error in a change of 13% (15% among films), against a bar of 10% and 69% for predicting no change", "least_change_taken_as_resolved": "17%"}}, "failed": {"refractive index": "an error in a change of 76%, against a bar of 3.5% and 18% for predicting no change"}}, "caution": "Some of these results are doubtful; see the notes after them.", "atoms_in_the_cell": {"C": 74, "N": 12, "Si": 16}, "density_g_per_cm3": 3.245, "youngs_modulus_gpa": 522.859, "mean_coordination": 3.706, "mean_bond_length_angstrom": 1.616, "formation_energy_ev_per_atom": 0.294, "pressure_gpa": 13.224, "bulk_modulus_gpa": 315.009, "shear_modulus_gpa": 213.697, "failures": [], "structure_from_the_learned_potential": {"cubic_cell_side_angstrom": 9.169, "positions_angstrom": {"C": [[3.626, 0.344, 5.67], [0.9, 2.733, 6.881], [1.301, 7.147, 9.048], [7.53, 5.539, 4.9], [1.447, 4.722, 8.398], [3.357, 6.095, 6.981], [1.713, 5.675, 4.696], [1.812, 3.844, 1.622], [0.621, 7.717, 6.801], [8.371, 3.997, 1.12], [7.623, 4.865, 3.68], [3.398, 3.942, 5.155], [1.764, 7.88, 7.854], [1.183, 5.287, 6.046], [2.798, 1.267, 7.767], [5.978, 3.598, 0.786], [8.527, 5.717, 7.507], [6.589, 4.354, 3.024], [4.854, 9.062, 4.886], [6.28, 2.979, 8.828], [4.108, 0.614, 7.191], [5.803, 6.076, 8.076], [5.332, 5.111, 5.949], [2.241, 5.028, 7.085], [5.384, 1.402, 7.275], [3.553, 2.599, 4.611], [8.646, 6.815, 1.63], [1.246, 8.528, 5.674], [4.545, 5.691, 1.103], [6.681, 5.426, 6.008], [9.089, 1.574, 6.778], [3.08, 3.757, 6.69], [0.414, 0.544, 7.653], [4.681, 5.337, 7.29], [5.188, 4.581, 3.467], [4.68, 4.636, 4.864], [9.052, 4.777, 3.295], [1.692, 0.253, 7.921], [0.132, 6.377, 6.369], [2.76, 3.942, 2.833], [0.46, 3.573, 8.118], [8.572, 4.227, 7.118], [2.424, 6.998, 0.815], [0.51, 7.066, 2.742], [8.656, 3.213, 9.145], [9.004, 5.505, 0.947], [7.725, 1.865, 7.334], [4.288, 8.418, 7.774], [2.26, 4.353, 4.2], [0.458, 6.102, 3.883], [3.059, 1.686, 5.453], [7.036, 5.905, 7.33], [7.249, 8.731, 7.281], [2.676, 8.361, 5.807], [2.408, 2.348, 6.72], [8.582, 6.509, 5.01], [4.259, 3.867, 7.706], [4.241, 3.866, 2.563], [5.586, 6.505, 0.343], [4.662, 4.135, 1.086], [2.473, 4.545, 0.341], [6.999, 3.544, 1.848], [6.704, 0.841, 7.207], [3.132, 5.85, 0.727], [5.575, 7.988, 5.323], [0.46, 5.82, 8.764], [3.678, 3.68, 9.16], [7.624, 2.276, 8.765], [8.671, 8.53, 7.678], [0.392, 4.494, 1.892], [0.393, 3.936, 6.021], [3.638, 2.648, 3.155], [5.465, 2.893, 7.579], [3.085, 7.568, 7.278]], "N": [[4.214, 0.831, 0.981], [7.109, 2.118, 2.284], [5.195, 0.566, 3.714], [3.492, 7.039, 3.381], [2.369, 0.181, 2.775], [1.726, 2.409, 1.232], [9.087, 0.399, 1.365], [6.612, 8.849, 0.798], [6.906, 2.674, 4.921], [0.592, 1.849, 3.836], [6.281, 7.215, 2.987], [7.826, 0.14, 4.238]], "Si": [[7.154, 7.748, 4.389], [2.202, 7.694, 2.48], [1.085, 1.211, 2.313], [0.589, 3.46, 4.313], [4.875, 6.306, 2.83], [4.946, 8.561, 0.316], [3.173, 6.75, 5.039], [0.099, 0.676, 5.02], [6.993, 3.267, 6.437], [9.097, 8.172, 0.386], [5.821, 7.702, 7.054], [6.759, 1.471, 3.853], [3.113, 1.95, 0.25], [6.905, 7.268, 1.443], [3.901, 0.946, 2.642], [7.548, 1.073, 1.044]]}}, "structure_relaxed_by_dft": {"cubic_cell_side_angstrom": 9.169, "positions_angstrom": {"C": [[3.61, 0.336, 5.663], [0.904, 2.737, 6.884], [1.31, 7.153, 9.068], [7.527, 5.559, 4.897], [1.462, 4.725, 8.408], [3.348, 6.087, 6.965], [1.706, 5.673, 4.703], [1.811, 3.842, 1.615], [0.619, 7.717, 6.832], [8.357, 4.02, 1.126], [7.618, 4.906, 3.634], [3.38, 3.928, 5.161], [1.768, 7.883, 7.866], [1.175, 5.272, 6.055], [2.813, 1.26, 7.766], [5.974, 3.598, 0.788], [8.543, 5.733, 7.537], [6.595, 4.355, 3.012], [4.835, 9.071, 4.894], [6.28, 2.985, 8.828], [4.099, 0.601, 7.189], [5.815, 6.035, 8.1], [5.326, 5.1, 5.942], [2.24, 5.024, 7.093], [5.394, 1.392, 7.243], [3.555, 2.587, 4.617], [8.648, 6.817, 1.649], [1.242, 8.536, 5.687], [4.556, 5.687, 1.094], [6.687, 5.412, 5.997], [9.099, 1.586, 6.779], [3.081, 3.752, 6.698], [0.421, 0.545, 7.626], [4.677, 5.341, 7.278], [5.177, 4.61, 3.458], [4.671, 4.633, 4.865], [9.051, 4.779, 3.293], [1.702, 0.262, 7.921], [0.144, 6.377, 6.389], [2.758, 3.94, 2.838], [0.488, 3.571, 8.13], [8.558, 4.244, 7.166], [2.464, 7.002, 0.805], [0.506, 7.106, 2.8], [8.654, 3.234, 9.132], [9.021, 5.519, 0.973], [7.728, 1.861, 7.325], [4.269, 8.405, 7.772], [2.246, 4.35, 4.211], [0.451, 6.103, 3.914], [3.042, 1.68, 5.454], [7.032, 5.914, 7.337], [7.277, 8.706, 7.217], [2.67, 8.343, 5.81], [2.414, 2.348, 6.732], [8.6, 6.471, 5.03], [4.262, 3.868, 7.707], [4.234, 3.875, 2.558], [5.595, 6.491, 0.333], [4.664, 4.141, 1.088], [2.481, 4.543, 0.345], [7.0, 3.545, 1.842], [6.707, 0.834, 7.164], [3.141, 5.846, 0.716], [5.513, 7.95, 5.309], [0.473, 5.826, 8.789], [3.689, 3.684, 9.159], [7.631, 2.296, 8.749], [8.684, 8.519, 7.668], [0.392, 4.49, 1.896], [0.386, 3.938, 6.038], [3.626, 2.654, 3.153], [5.477, 2.9, 7.573], [3.078, 7.578, 7.259]], "N": [[4.228, 0.817, 0.985], [7.105, 2.108, 2.277], [5.194, 0.593, 3.735], [3.49, 7.029, 3.421], [2.375, 0.173, 2.757], [1.727, 2.411, 1.222], [9.087, 0.396, 1.364], [6.615, 8.843, 0.747], [6.96, 2.688, 4.911], [0.58, 1.844, 3.814], [6.251, 7.263, 2.964], [7.807, 0.137, 4.228]], "Si": [[7.088, 7.778, 4.385], [2.214, 7.681, 2.489], [1.093, 1.209, 2.306], [0.576, 3.451, 4.317], [4.867, 6.316, 2.835], [4.931, 8.546, 0.311], [3.183, 6.708, 5.08], [0.07, 0.683, 5.005], [7.01, 3.289, 6.428], [9.085, 8.163, 0.394], [5.833, 7.707, 7.041], [6.751, 1.481, 3.851], [3.125, 1.945, 0.252], [6.907, 7.261, 1.436], [3.9, 0.95, 2.649], [7.545, 1.065, 1.037]]}}, "notes_on_the_results": {"known_limit": "A later test found that the cells of amorphous C₇₃Si₁₆N₁₁ at 3.245 g/cm³ (a packing of 103) have partly unmixed. On average, C is 93% of the atoms in a cell's richer half and 50% in the other, where a random mix would give about 80% and 66%. The means over the cells may therefore depend on their size, and needn't be a uniform film's. "}, "run_times": ["melt and quenches on learned NEPs in LAMMPS, and an anneal on PET-MAD-S 1.6, 6 runs (97 to 102 atoms): 3,452 to 7,066 s each on 4 vCPUs (AMD EPYC, Intel Xeon).", "r²SCAN+rVV10 relaxation in VASP, 5 runs (97 to 102 atoms): 340 to 660 s each on 16 vCPUs (AMD EPYC).", "r²SCAN response to a field in VASP (97 atoms): 588 s on 16 vCPUs (AMD EPYC).", "r²SCAN+rVV10 force constants in VASP (97 atoms): 443 s on 16 vCPUs (AMD EPYC).", "r²SCAN+rVV10 elastic constants in VASP, 5 runs (97 to 102 atoms): 349 to 713 s each on 16 vCPUs (AMD EPYC, Intel Xeon).", "HSE06 levels in VASP, 3 runs (97 to 102 atoms): 55 to 61 s each on 16 vCPUs (AMD EPYC).", "r²SCAN optical spectrum in VASP, 3 runs (97 to 102 atoms): 165 to 375 s each on 16 vCPUs (AMD EPYC, Intel Xeon).", "r²SCAN response to a field in VASP, with no result, 2 runs: 30 to 3,267 s each on 16 vCPUs (AMD EPYC)."]}